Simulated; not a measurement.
{"formula": "C16H4AgCl4N8", "space_group": "I4_1/a", "property": "electric field gradients and quadrupole couplings", "method": {"name": "r²SCAN+rVV10", "program": "dft", "known_error": "In our tests on 74 crystals, 83 quadrupole couplings of various elements lay typically 10% from the measured ones, and within 25% four times in five, though small ones can be far off."}, "notes": ["The gradients are for atoms at rest. Vzz is the tensor's principal value of largest size. A coupling is the size of eQVzz/h, for the isotope's tabulated quadrupole moment Q (Stone, IAEA, INDC(NDS)-0833, 2021). A site's number counts its element's sites in the structure's order.", "Our tests had no ²H, and no ¹⁴N in a molecule. Where water or a CH₃, NH₃ or NH₄ group turns, a measured coupling is an average, and can be far smaller."], "values": {"sites": {"Ag": {"Vzz_1e21_V_per_m2": 5.27, "asymmetry": 0.0}, "C1": {"Vzz_1e21_V_per_m2": 2.28, "asymmetry": 0.53}, "C2": {"Vzz_1e21_V_per_m2": 2.65, "asymmetry": 0.65}, "C3": {"Vzz_1e21_V_per_m2": -3.29, "asymmetry": 0.32}, "C4": {"Vzz_1e21_V_per_m2": -2.91, "asymmetry": 0.18}, "N1": {"Vzz_1e21_V_per_m2": -3.77, "asymmetry": 0.5, "isotope": "14N", "quadrupole_coupling_size_MHz": 1.86, "highest_NQR_line_MHz": 1.63}, "N2": {"Vzz_1e21_V_per_m2": -6.93, "asymmetry": 0.63, "isotope": "14N", "quadrupole_coupling_size_MHz": 3.42, "highest_NQR_line_MHz": 3.11}, "H": {"Vzz_1e21_V_per_m2": 2.7, "asymmetry": 0.09, "isotope": "2H", "quadrupole_coupling_size_MHz": 0.187, "highest_NQR_line_MHz": 0.144}, "Cl": {"Vzz_1e21_V_per_m2": 36.8, "asymmetry": 0.22, "Vzz_axis": "towards a neighbouring C", "isotope": "35Cl", "quadrupole_coupling_size_MHz": 72.7, "highest_NQR_line_MHz": 36.6}}}, "structure": {"origin_choice": 2, "cell": {"a": 22.134, "c": 3.663}, "sites": [["Ag", "4a", 0, 0.25, 0.125], ["C", "16f", 0.021, 0.0574, 0.8972], ["C", "16f", 0.0383, 0.4616, 0.7928], ["C", "16f", 0.0581, 0.0209, 0.0945], ["C", "16f", 0.0606, 0.3743, 0.4864], ["N", "16f", 0.0536, 0.3251, 0.3775], ["N", "16f", 0.0752, 0.4281, 0.5916], ["H", "16f", 0.0359, 0.1021, 0.8168], ["Cl", "16f", 0.1291, 0.0443, 0.2115]], "relaxed_in": "r²SCAN+rVV10", "starting_structure": "a measured one from the Crystallography Open Database"}, "ground_state": {"method": "r²SCAN+rVV10", "program": "dft", "energy_above_hull_meV_per_atom": 403, "magnetic_order": "none"}, "notes_on_the_results": {"notes": ["By Löwdin's projections, Cl's p orbital along the axis of Vzz holds 1.24 electrons, and the two across it 1.92 each on average. These counts move charge from anions to cations, so they compare only between sites with like neighbours, and to about 0.03 electron. In our tests such counts followed large changes of a gradient, but not always those of about 10%.", "At Ag, C1, C2, C3, C4, N1, N2 and H, a coarser mesh of k-points may change the gradient by up to a quarter, or by 0.04 × 10²¹ V/m² where it is small.", "The remaining notes are on the crystal's structure and ground state.", "The ground state's Fermi level lies about 0.2 eV above a gap of about 0.4 eV, with 2 electrons between them for every 66 atoms, and about 0.8 eV below a gap of about 2.2 eV, with 6 holes between them for every 66 atoms."]}, "run_times": {"this_property": ["r²SCAN+rVV10 single point with electric field gradients, 2 runs (66 atoms): 37 s (135 k-points) and 40 s (96 k-points) on 16 vCPUs (AMD EPYC).", "r²SCAN+rVV10 single point (66 atoms, 135 k-points): 44 s on 16 vCPUs (AMD EPYC).", "Together these used 32 vCPU-minutes."]}}